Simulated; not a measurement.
{"formula": "Li2Ti2O5", "space_group": "C2/m", "property": "electric field gradients and quadrupole couplings", "method": {"name": "r²SCAN", "program": "dft", "known_error": "In our tests on 74 crystals, 83 quadrupole couplings of various elements lay typically 10% from the measured ones, and within 25% four times in five, though small ones can be far off."}, "notes": ["The gradients are for atoms at rest. Vzz is the tensor's principal value of largest size. A coupling is the size of eQVzz/h, for the isotope's tabulated quadrupole moment Q (Stone, IAEA, INDC(NDS)-0833, 2021). A site's number counts its element's sites in the structure's order.", "The remaining notes are on the crystal's structure and ground state.", "In a wide-gap oxide of Ti, V, Nb, Ta, Mo or W, the gap in r²SCAN is typically 0 to 15% below the measured edge of absorption, by our tests."], "caution": "Some of these results are doubtful; see the notes after them.", "structure": {"cell": {"a": 12.356, "b": 3.455, "c": 5.317, "beta": 92.32}, "sites": [["Li", "4i", 0.3287, 0, 0.4315], ["Ti", "4i", 0.1448, 0, 0.0775], ["O", "2a", 0, 0, 0], ["O", "4i", 0.1597, 0, 0.4052], ["O", "4i", 0.323, 0, 0.059]], "relaxed_in": "r²SCAN", "starting_structure": "a calculated one from the Alexandria database"}, "values": {"sites": {"Li": {"Vzz_1e21_V_per_m2": -0.136, "asymmetry": 0.91, "isotope": "7Li", "quadrupole_coupling_size_MHz": 0.131, "highest_NQR_line_MHz": 0.074}, "Ti": {"Vzz_1e21_V_per_m2": -2.83, "asymmetry": 0.98, "isotope": "49Ti", "quadrupole_coupling_size_MHz": 16.9, "highest_NQR_line_MHz": 3.25}, "O1": {"Vzz_1e21_V_per_m2": -1.49, "asymmetry": 0.44, "isotope": "17O", "quadrupole_coupling_size_MHz": 0.924, "highest_NQR_line_MHz": 0.268}, "O2": {"Vzz_1e21_V_per_m2": -1.06, "asymmetry": 0.58, "isotope": "17O", "quadrupole_coupling_size_MHz": 0.654, "highest_NQR_line_MHz": 0.186}, "O3": {"Vzz_1e21_V_per_m2": -1.77, "asymmetry": 0.96, "isotope": "17O", "quadrupole_coupling_size_MHz": 1.1, "highest_NQR_line_MHz": 0.292}}}, "ground_state": {"method": "r²SCAN", "program": "dft", "energy_above_hull_meV_per_atom": 75, "magnetic_order": "none"}, "notes_on_the_results": {"notes": ["Where the asymmetry is near 1, Vzz's sign and axis say little.", "The remaining notes are on the crystal's structure and ground state.", "Learned potentials relaxed some other structures of this formula and put them higher, and DFT didn't calculate them, so one may still be lower."]}, "run_times": {"this_property": ["r²SCAN single point with electric field gradients (9 atoms, 360 k-points): 13 s on 4 vCPUs (Intel Xeon)."]}}